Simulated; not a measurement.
{"formula": "KCmSiS4", "space_group": "P2_1", "property": "electric field gradients and quadrupole couplings", "method": {"name": "r²SCAN+rVV10", "program": "dft", "known_error": "In our tests on 74 crystals, none a known magnet or with a U, 83 quadrupole couplings lay typically 10% from the measured ones, but small ones can be far off, and in four salts with nearly degenerate d orbitals Fe's Mössbauer splittings were mostly 1.6 to 3 times too large."}, "notes": ["The gradients are for atoms at rest. Vzz is the tensor's principal value of largest size. A coupling is the size of eQVzz/h, for the isotope's tabulated quadrupole moment Q (Stone, IAEA, INDC(NDS)-0833, 2021). A site's number counts its element's sites in the structure's order.", "Spin–orbit coupling is left out, which can move the gradients at and beside Cm. In our tests it moved some heavy elements' by next to nothing, and Bi's in Bi₂Se₃ by over half.", "The gradients are those of the magnetic state, whose order, uneven filling of the orbitals or slight distortion can give a site a gradient or an asymmetry that the structure's symmetry forbids. Where it makes a site's atoms differ, the largest is given. An NQR line leaves out the hyperfine field of that order, which would split it.", "The remaining notes are on the crystal's structure and ground state.", "Nearly all the compounds of Cm from which the hull is built are copies of like elements' compounds, so a missing competing phase is likelier than usual.", "The gap in r²SCAN+rVV10 is typically 20 to 30% too narrow, by our tests.", "With spin–orbit coupling a gap in r²SCAN+rVV10 is usually too narrow, so it needn't be nearer the real one than the gap without.", "r²SCAN+rVV10 can choose the wrong magnetic order, or give one to a crystal that really has none."], "caution": "Some of these results are doubtful; see the notes after them.", "structure": {"cell": {"a": 6.439, "b": 6.601, "c": 8.519, "beta": 107.8}, "sites": [["K", "2a", 0.2279, 0, 0.4341], ["Cm", "2a", 0.2705, 0.0173, 0.9488], ["Si", "2a", 0.2835, 0.4849, 0.1826], ["S", "2a", 0.0899, 0.4411, 0.9334], ["S", "2a", 0.0883, 0.4848, 0.3393], ["S", "2a", 0.4802, 0.7498, 0.2134], ["S", "2a", 0.4799, 0.7496, 0.7706]], "relaxed_in": "r²SCAN+rVV10", "starting_structure": "a guess, made by putting other elements into another crystal's structure, with its cell estimated from like compounds, by learned potentials and a fit to DFT's volumes"}, "values": {"sites": {"K": {"Vzz_1e21_V_per_m2": 0.88, "asymmetry": 0.35, "Vzz_axis": "at 51° to its shortest bond (to S)", "isotope": "39K", "quadrupole_coupling_size_MHz": 1.29, "highest_NQR_line_MHz": 0.657}, "Cm": {"Vzz_1e21_V_per_m2": null}, "Si": {"Vzz_1e21_V_per_m2": -1.15, "asymmetry": 0.43}, "S1": {"Vzz_1e21_V_per_m2": 8.45, "asymmetry": 0.3, "isotope": "33S", "quadrupole_coupling_size_MHz": 14.2, "highest_NQR_line_MHz": 7.19}, "S2": {"Vzz_1e21_V_per_m2": 10.1, "asymmetry": 0.25, "isotope": "33S", "quadrupole_coupling_size_MHz": 16.9, "highest_NQR_line_MHz": 8.54}, "S3": {"Vzz_1e21_V_per_m2": 8.57, "asymmetry": 0.07, "isotope": "33S", "quadrupole_coupling_size_MHz": 14.4, "highest_NQR_line_MHz": 7.19}, "S4": {"Vzz_1e21_V_per_m2": 8.22, "asymmetry": 0.16, "isotope": "33S", "quadrupole_coupling_size_MHz": 13.8, "highest_NQR_line_MHz": 6.93}}}, "ground_state": {"method": "r²SCAN+rVV10", "program": "dft", "energy_above_hull_meV_per_atom": 0, "magnetic_order": "antiferromagnetic"}, "notes_on_the_results": {"notes": ["In 10²¹ V/m², Vzz comes out as −17.8 (asymmetry 0.85) at Cm. That isn't given as a value, since the f shell may be partly filled, and this calculation can't be relied on for which of its orbitals are filled.", "Where the asymmetry is near 1, Vzz's sign and axis say little."]}, "run_times": {"this_property": ["r²SCAN+rVV10 single point with electric field gradients (14 atoms, 120 k-points, spin-polarised): 98 s on 16 vCPUs (Intel Xeon)."]}}